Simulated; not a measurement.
{"formula": "Sr3Ca5Mn8O24", "space_group": "P4/mmm", "property": "altermagnetism and spin splitting", "method": {"name": "r²SCAN+U (U = 1.7 eV on Mn)", "program": "dft", "known_error": "Its classing of a given order agreed with a second analysis for all 137 antiferromagnets in our tests, so it is as sure as the calculated order and structure."}, "notes": ["The remaining notes are on the crystal's structure and ground state.", "In our tests on oxides, the gap in r²SCAN with a U missed measured ones by 0.5 eV on average, and was about as often too wide as too narrow.", "r²SCAN+U can choose the wrong magnetic order, or give one to a crystal that really has none."], "structure": {"cell": {"a": 7.54, "c": 7.446}, "sites": [["Sr", "1a", 0, 0, 0], ["Sr", "2f", 0, 0.5, 0], ["Ca", "1b", 0, 0, 0.5], ["Ca", "1c", 0.5, 0.5, 0], ["Ca", "1d", 0.5, 0.5, 0.5], ["Ca", "2e", 0, 0.5, 0.5], ["Mn", "8r", 0.2517, 0.2517, 0.2527], ["O", "4j", 0.2282, 0.2282, 0], ["O", "4k", 0.2808, 0.2808, 0.5], ["O", "8s", 0.2526, 0, 0.2844], ["O", "8t", 0.2536, 0.5, 0.2243]], "relaxed_in": "r²SCAN+U (U = 1.7 eV on Mn)", "starting_structure": "a calculated one from the Materials Project"}, "values": {"is_altermagnet": false, "largest_spin_moment_within_a_sphere_μB": 2.49, "best_other_order_less_best_altermagnet_meV_per_magnetic_atom": -5.6}, "ground_state": {"method": "r²SCAN+U", "program": "dft", "energy_above_hull_meV_per_atom": 44, "magnetic_order": "antiferromagnetic"}, "notes_on_the_results": {"notes": ["In the calculated order, spins are opposed in all of the Mn–Mn pairs at 3.68 Å and in all at 3.74 Å. The real crystal's pattern can be another.", "It isn't an altermagnet, since an inversion takes one spin's atoms to the other's, which makes the two spins' bands the same at every k-point. Of the orders that were searched, the best altermagnet lies 5.6 meV per Mn higher. That compares the best order of each sort on the structure and k-points of the search's rougher runs, and so leaves out what each gains by relaxing."]}}